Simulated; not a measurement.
{"series": "on several surfaces: Mo(CO)₆ dissociates at its bond to CO", "what_changes": "the surface", "about": "These values are gathered from the members' own records, and the series may have further members that aren't given here. A pair of members is compared in the methods that have both. The methods disagree on it if two put it in opposite orders, each by more than any stated margin, and it's otherwise too close to tell if one is within that margin. Signs are counted likewise. A percentage is null where the mean size is within the margin. Agreement between methods doesn't show that they're right.", "quantities": [{"quantity": "the barrier from the lowest earlier minimum on the surface to the saddle, in eV", "methods_and_checks": [{"for": ["bare Al(111)", "bare Cu(111)", "bare Ir(111)", "bare Mo(110)", "bare Pt(111)", "bare Rh(111)", "bare Ta(110)", "bare W(110)"], "about": "Plane-wave PAW DFT on slabs in the DFT code, with no zero-point terms. A learned potential proposed the structures, r²SCAN+rVV10 converged them, and any other method is a single point on those. This sort of step missed our check against measurements. Against 10 barriers from the gas to the dissociation of H₂, CH₄ and NH₃ on elemental metals, derived from experiments, r²SCAN+rVV10 was off by 0.34 eV on average (55% of their mean size), and too low in 9. Of 24 differences over 0.3 eV between those cases, r²SCAN+rVV10 had the right sign in 24, and was off by 0.26 eV (35%) on average. Most of the references are for a rigid face, where ours relaxes. That of H₂ on Ru is on the way in from the gas, where ours is a later saddle. No precursor was checked. RPBE has no dispersion term, so can put a state that dispersion binds, as it does a large adsorbed molecule, far too high. The methods' agreement is therefore also counted without it."}, {"for": ["bare Co(0001)"], "about": "Plane-wave PAW DFT on slabs in the DFT code, with no zero-point terms. A learned potential proposed the structures, r²SCAN+rVV10 converged them, and any other method is a single point on those. This sort of step missed our check against measurements. Against 10 barriers from the gas to the dissociation of H₂, CH₄ and NH₃ on elemental metals, derived from experiments, r²SCAN+rVV10 was off by 0.34 eV on average (55% of their mean size), and too low in 9. Of 24 differences over 0.3 eV between those cases, r²SCAN+rVV10 had the right sign in 24, and was off by 0.26 eV (35%) on average. Most of the references are for a rigid face, where ours relaxes. That of H₂ on Ru is on the way in from the gas, where ours is a later saddle. No precursor was checked. The methods' agreement is therefore also counted without them."}], "members": [{"member": "bare Al(111)", "r²SCAN+rVV10": 0.77, "rev-vdW-DF2": 0.67, "RPBE": 1.35}, {"member": "bare Co(0001)", "note": "A path with no barrier was found."}, {"member": "bare Cu(111)", "note": "A path with no barrier was found."}, {"member": "bare Ir(111)", "note": "A path with no barrier was found."}, {"member": "bare Mo(110)", "note": "Its own record lists a doubt. Its path starts with one bond already parted, for which no saddle was located.", "r²SCAN+rVV10": 0.03, "rev-vdW-DF2": 0.05, "RPBE": 0.01}, {"member": "bare Pt(111)", "note": "Its own record lists a doubt.", "r²SCAN+rVV10": 0.06, "rev-vdW-DF2": 0.09, "RPBE": 0.08}, {"member": "bare Rh(111)", "note": "A path with no barrier was found."}, {"member": "bare Ta(110)", "note": "Only a later part of the step has a saddle."}, {"member": "bare W(110)", "note": "Its own record lists a doubt.", "r²SCAN+rVV10": 0.05, "rev-vdW-DF2": -0.04, "RPBE": -0.05}], "agreement": {"margin": 0.03, "all methods but RPBE": {"on_each_member's_sign": {"agree": 2, "disagree": 1, "too_close_to_tell": 1}, "on_each_pair's_order": {"agree": 3, "disagree": 0, "too_close_to_tell": 3}}, "all methods": {"on_each_member's_sign": {"agree": 2, "disagree": 1, "too_close_to_tell": 1}, "on_each_pair's_order": {"agree": 3, "disagree": 0, "too_close_to_tell": 3}}, "rev-vdW-DF2 against r²SCAN+rVV10": {"on_each_member's_sign": {"agree": 2, "disagree": 1, "too_close_to_tell": 1}, "on_each_pair's_order": {"agree": 3, "disagree": 0, "too_close_to_tell": 3}, "mean_difference": -0.035, "mean_absolute_difference_as_percent_of_the_mean_size": 26.4, "mean_absolute_difference_in_changes_between_members_as_percent_of_their_mean_size": 22.4}, "RPBE against r²SCAN+rVV10": {"on_each_member's_sign": {"agree": 2, "disagree": 1, "too_close_to_tell": 1}, "on_each_pair's_order": {"agree": 3, "disagree": 0, "too_close_to_tell": 3}, "mean_difference": 0.12, "mean_absolute_difference_as_percent_of_the_mean_size": 79.1, "mean_absolute_difference_in_changes_between_members_as_percent_of_their_mean_size": 93.3}}}, {"quantity": "the largest rise on the whole way from the reactants to the products, any desorption included, in eV", "methods_and_checks": [{"for": ["bare Al(111)", "bare Cu(111)", "bare Ir(111)", "bare Mo(110)", "bare Pt(111)", "bare Rh(111)", "bare Ta(110)", "bare W(110)"], "about": "Plane-wave PAW DFT on slabs in the DFT code, with no zero-point terms. A learned potential proposed the structures, r²SCAN+rVV10 converged them, and any other method is a single point on those. This sort of step missed our check against measurements. Against 10 barriers from the gas to the dissociation of H₂, CH₄ and NH₃ on elemental metals, derived from experiments, r²SCAN+rVV10 was off by 0.34 eV on average (55% of their mean size), and too low in 9. Of 24 differences over 0.3 eV between those cases, r²SCAN+rVV10 had the right sign in 24, and was off by 0.26 eV (35%) on average. Most of the references are for a rigid face, where ours relaxes. That of H₂ on Ru is on the way in from the gas, where ours is a later saddle. No precursor was checked. RPBE has no dispersion term, so can put a state that dispersion binds, as it does a large adsorbed molecule, far too high. The methods' agreement is therefore also counted without it."}, {"for": ["bare Co(0001)"], "about": "Plane-wave PAW DFT on slabs in the DFT code, with no zero-point terms. A learned potential proposed the structures, r²SCAN+rVV10 converged them, and any other method is a single point on those. This sort of step missed our check against measurements. Against 10 barriers from the gas to the dissociation of H₂, CH₄ and NH₃ on elemental metals, derived from experiments, r²SCAN+rVV10 was off by 0.34 eV on average (55% of their mean size), and too low in 9. Of 24 differences over 0.3 eV between those cases, r²SCAN+rVV10 had the right sign in 24, and was off by 0.26 eV (35%) on average. Most of the references are for a rigid face, where ours relaxes. That of H₂ on Ru is on the way in from the gas, where ours is a later saddle. No precursor was checked. The methods' agreement is therefore also counted without them."}], "members": [{"member": "bare Al(111)", "r²SCAN+rVV10": 0.77, "rev-vdW-DF2": 0.67, "RPBE": 1.54}, {"member": "bare Co(0001)", "note": "No saddle was found. Its own record lists a doubt.", "r²SCAN+rVV10": 0.0}, {"member": "bare Cu(111)", "note": "No saddle was found.", "r²SCAN+rVV10": 0.0}, {"member": "bare Ir(111)", "note": "No saddle was found. Its own record lists a doubt.", "r²SCAN+rVV10": 0.0}, {"member": "bare Mo(110)", "note": "Its own record lists a doubt. Its path starts with one bond already parted, for which no saddle was located.", "r²SCAN+rVV10": 0.03, "rev-vdW-DF2": 0.05, "RPBE": 0.01}, {"member": "bare Pt(111)", "note": "Its own record lists a doubt.", "r²SCAN+rVV10": 0.06, "rev-vdW-DF2": 0.09, "RPBE": 0.08}, {"member": "bare Rh(111)", "note": "No saddle was found. Its own record lists a doubt.", "r²SCAN+rVV10": 0.0}, {"member": "bare Ta(110)", "note": "Only a later part of the step has a saddle."}, {"member": "bare W(110)", "note": "Its own record lists a doubt.", "r²SCAN+rVV10": 0.05, "rev-vdW-DF2": 0.0, "RPBE": 0.0}], "agreement": {"margin": 0.03, "all methods but RPBE": {"on_each_member's_sign": {"agree": 2, "disagree": 0, "too_close_to_tell": 2}, "on_each_pair's_order": {"agree": 3, "disagree": 0, "too_close_to_tell": 3}}, "all methods": {"on_each_member's_sign": {"agree": 2, "disagree": 0, "too_close_to_tell": 2}, "on_each_pair's_order": {"agree": 3, "disagree": 0, "too_close_to_tell": 3}}, "rev-vdW-DF2 against r²SCAN+rVV10": {"on_each_member's_sign": {"agree": 2, "disagree": 0, "too_close_to_tell": 2}, "on_each_pair's_order": {"agree": 3, "disagree": 0, "too_close_to_tell": 3}, "mean_difference": -0.025, "mean_absolute_difference_as_percent_of_the_mean_size": 22.0, "mean_absolute_difference_in_changes_between_members_as_percent_of_their_mean_size": 20.6}, "RPBE against r²SCAN+rVV10": {"on_each_member's_sign": {"agree": 2, "disagree": 0, "too_close_to_tell": 2}, "on_each_pair's_order": {"agree": 3, "disagree": 0, "too_close_to_tell": 3}, "mean_difference": 0.18, "mean_absolute_difference_as_percent_of_the_mean_size": 94.5, "mean_absolute_difference_in_changes_between_members_as_percent_of_their_mean_size": 112.1}}}, {"quantity": "the saddle's energy from the gas, in eV", "methods_and_checks": [{"for": ["bare Al(111)", "bare Cu(111)", "bare Ir(111)", "bare Mo(110)", "bare Pt(111)", "bare Rh(111)", "bare Ta(110)", "bare W(110)"], "about": "Plane-wave PAW DFT on slabs in the DFT code, with no zero-point terms. A learned potential proposed the structures, r²SCAN+rVV10 converged them, and any other method is a single point on those. This sort of step missed our check against measurements. Against 10 barriers from the gas to the dissociation of H₂, CH₄ and NH₃ on elemental metals, derived from experiments, r²SCAN+rVV10 was off by 0.34 eV on average (55% of their mean size), and too low in 9. Of 24 differences over 0.3 eV between those cases, r²SCAN+rVV10 had the right sign in 24, and was off by 0.26 eV (35%) on average. Most of the references are for a rigid face, where ours relaxes. That of H₂ on Ru is on the way in from the gas, where ours is a later saddle. No precursor was checked. RPBE has no dispersion term, so can put a state that dispersion binds, as it does a large adsorbed molecule, far too high. The methods' agreement is therefore also counted without it."}, {"for": ["bare Co(0001)"], "about": "Plane-wave PAW DFT on slabs in the DFT code, with no zero-point terms. A learned potential proposed the structures, r²SCAN+rVV10 converged them, and any other method is a single point on those. This sort of step missed our check against measurements. Against 10 barriers from the gas to the dissociation of H₂, CH₄ and NH₃ on elemental metals, derived from experiments, r²SCAN+rVV10 was off by 0.34 eV on average (55% of their mean size), and too low in 9. Of 24 differences over 0.3 eV between those cases, r²SCAN+rVV10 had the right sign in 24, and was off by 0.26 eV (35%) on average. Most of the references are for a rigid face, where ours relaxes. That of H₂ on Ru is on the way in from the gas, where ours is a later saddle. No precursor was checked. The methods' agreement is therefore also counted without them."}], "members": [{"member": "bare Al(111)", "r²SCAN+rVV10": 0.41, "rev-vdW-DF2": 0.34, "RPBE": 1.54}, {"member": "bare Co(0001)", "note": "A path with no barrier was found."}, {"member": "bare Cu(111)", "note": "A path with no barrier was found."}, {"member": "bare Ir(111)", "note": "A path with no barrier was found."}, {"member": "bare Mo(110)", "note": "Its own record lists a doubt. Its path starts with one bond already parted, for which no saddle was located.", "r²SCAN+rVV10": -5.32, "rev-vdW-DF2": -4.72, "RPBE": -2.2}, {"member": "bare Pt(111)", "note": "Its own record lists a doubt.", "r²SCAN+rVV10": -2.89, "rev-vdW-DF2": -2.16, "RPBE": -0.13}, {"member": "bare Rh(111)", "note": "A path with no barrier was found."}, {"member": "bare Ta(110)", "note": "Only a later part of the step has a saddle."}, {"member": "bare W(110)", "note": "Its own record lists a doubt.", "r²SCAN+rVV10": -5.25, "rev-vdW-DF2": -4.48, "RPBE": -1.84}], "agreement": {"margin": 0.03, "all methods but RPBE": {"on_each_member's_sign": {"agree": 4, "disagree": 0}, "on_each_pair's_order": {"agree": 6, "disagree": 0}}, "all methods": {"on_each_member's_sign": {"agree": 4, "disagree": 0}, "on_each_pair's_order": {"agree": 6, "disagree": 0}}, "rev-vdW-DF2 against r²SCAN+rVV10": {"on_each_member's_sign": {"agree": 4, "disagree": 0}, "on_each_pair's_order": {"agree": 6, "disagree": 0}, "mean_difference": 0.508, "mean_absolute_difference_as_percent_of_the_mean_size": 15.6, "mean_absolute_difference_in_changes_between_members_as_percent_of_their_mean_size": 13.6}, "RPBE against r²SCAN+rVV10": {"on_each_member's_sign": {"agree": 4, "disagree": 0}, "on_each_pair's_order": {"agree": 6, "disagree": 0}, "mean_difference": 2.6, "mean_absolute_difference_as_percent_of_the_mean_size": 75.1, "mean_absolute_difference_in_changes_between_members_as_percent_of_their_mean_size": 36.8}}}, {"quantity": "the adsorption energy, in eV", "methods_and_checks": [{"for": ["bare Al(111)", "bare Cu(111)", "bare Pt(111)", "bare Rh(111)", "bare Ta(110)", "bare W(110)"], "about": "Plane-wave PAW DFT on slabs in the DFT code, with no zero-point terms. A learned potential proposed the structures, r²SCAN+rVV10 converged them, and any other method is a single point on those. This sort of step missed our check against measurements. Against 10 barriers from the gas to the dissociation of H₂, CH₄ and NH₃ on elemental metals, derived from experiments, r²SCAN+rVV10 was off by 0.34 eV on average (55% of their mean size), and too low in 9. Of 24 differences over 0.3 eV between those cases, r²SCAN+rVV10 had the right sign in 24, and was off by 0.26 eV (35%) on average. Most of the references are for a rigid face, where ours relaxes. That of H₂ on Ru is on the way in from the gas, where ours is a later saddle. No precursor was checked. RPBE has no dispersion term, so can put a state that dispersion binds, as it does a large adsorbed molecule, far too high. The methods' agreement is therefore also counted without it."}, {"for": ["bare Co(0001)"], "about": "Plane-wave PAW DFT on slabs in the DFT code, with no zero-point terms. A learned potential proposed the structures, r²SCAN+rVV10 converged them, and any other method is a single point on those. This sort of step missed our check against measurements. Against 10 barriers from the gas to the dissociation of H₂, CH₄ and NH₃ on elemental metals, derived from experiments, r²SCAN+rVV10 was off by 0.34 eV on average (55% of their mean size), and too low in 9. Of 24 differences over 0.3 eV between those cases, r²SCAN+rVV10 had the right sign in 24, and was off by 0.26 eV (35%) on average. Most of the references are for a rigid face, where ours relaxes. That of H₂ on Ru is on the way in from the gas, where ours is a later saddle. No precursor was checked. The methods' agreement is therefore also counted without them."}], "members": [{"member": "bare Al(111)", "r²SCAN+rVV10": -0.36, "rev-vdW-DF2": -0.33, "RPBE": 0.19}, {"member": "bare Co(0001)", "note": "Its own record lists a doubt.", "r²SCAN+rVV10": -2.74, "rev-vdW-DF2": -2.52, "RPBE": -0.19}, {"member": "bare Cu(111)", "r²SCAN+rVV10": -0.66, "rev-vdW-DF2": -0.03, "RPBE": 1.85}, {"member": "bare Pt(111)", "note": "Its own record lists a doubt.", "r²SCAN+rVV10": -2.95, "rev-vdW-DF2": -2.25, "RPBE": -0.21}, {"member": "bare Rh(111)", "note": "Its own record lists a doubt.", "r²SCAN+rVV10": -3.62, "rev-vdW-DF2": -2.93, "RPBE": -0.87}, {"member": "bare Ta(110)", "note": "Its own record lists a doubt. Its path starts with one bond already parted, for which no saddle was located.", "r²SCAN+rVV10": -10.38, "rev-vdW-DF2": -8.67, "RPBE": -5.63}, {"member": "bare W(110)", "note": "Its own record lists a doubt.", "r²SCAN+rVV10": -5.29, "rev-vdW-DF2": -4.44, "RPBE": -1.79}], "agreement": {"margin": 0.03, "rev-vdW-DF2 against r²SCAN+rVV10": {"on_each_member's_sign": {"agree": 6, "disagree": 0, "too_close_to_tell": 1}, "on_each_pair's_order": {"agree": 19, "disagree": 2}, "mean_difference": 0.69, "mean_absolute_difference_as_percent_of_the_mean_size": 18.6, "mean_absolute_difference_in_changes_between_members_as_percent_of_their_mean_size": 15.8}, "RPBE against r²SCAN+rVV10": {"on_each_member's_sign": {"agree": 5, "disagree": 2}, "on_each_pair's_order": {"agree": 19, "disagree": 1, "too_close_to_tell": 1}, "mean_difference": 2.76, "mean_absolute_difference_as_percent_of_the_mean_size": 74.4, "mean_absolute_difference_in_changes_between_members_as_percent_of_their_mean_size": 36.8}}}, {"quantity": "the reaction energy, in eV", "methods_and_checks": [{"for": ["bare Al(111)", "bare Cu(111)", "bare Ir(111)", "bare Mo(110)", "bare Pt(111)", "bare Rh(111)", "bare Ta(110)", "bare W(110)"], "about": "Plane-wave PAW DFT on slabs in the DFT code, with no zero-point terms. A learned potential proposed the structures, r²SCAN+rVV10 converged them, and any other method is a single point on those. This sort of step missed our check against measurements. Against 10 barriers from the gas to the dissociation of H₂, CH₄ and NH₃ on elemental metals, derived from experiments, r²SCAN+rVV10 was off by 0.34 eV on average (55% of their mean size), and too low in 9. Of 24 differences over 0.3 eV between those cases, r²SCAN+rVV10 had the right sign in 24, and was off by 0.26 eV (35%) on average. Most of the references are for a rigid face, where ours relaxes. That of H₂ on Ru is on the way in from the gas, where ours is a later saddle. No precursor was checked. RPBE has no dispersion term, so can put a state that dispersion binds, as it does a large adsorbed molecule, far too high. The methods' agreement is therefore also counted without it."}, {"for": ["bare Co(0001)"], "about": "Plane-wave PAW DFT on slabs in the DFT code, with no zero-point terms. A learned potential proposed the structures, r²SCAN+rVV10 converged them, and any other method is a single point on those. This sort of step missed our check against measurements. Against 10 barriers from the gas to the dissociation of H₂, CH₄ and NH₃ on elemental metals, derived from experiments, r²SCAN+rVV10 was off by 0.34 eV on average (55% of their mean size), and too low in 9. Of 24 differences over 0.3 eV between those cases, r²SCAN+rVV10 had the right sign in 24, and was off by 0.26 eV (35%) on average. Most of the references are for a rigid face, where ours relaxes. That of H₂ on Ru is on the way in from the gas, where ours is a later saddle. No precursor was checked. The methods' agreement is therefore also counted without them."}], "members": [{"member": "bare Al(111)", "r²SCAN+rVV10": -0.69, "rev-vdW-DF2": -0.67, "RPBE": 0.58}, {"member": "bare Co(0001)", "note": "Its own record says why its value may be off, so it's left out here."}, {"member": "bare Cu(111)", "r²SCAN+rVV10": -1.87, "rev-vdW-DF2": -1.23, "RPBE": 0.68}, {"member": "bare Ir(111)", "note": "Its own record lists a doubt. On a finer k-mesh, r²SCAN+rVV10 gives -3.89 eV.", "r²SCAN+rVV10": -3.93, "rev-vdW-DF2": -3.25, "RPBE": -1.12}, {"member": "bare Mo(110)", "note": "Its own record lists a doubt.", "r²SCAN+rVV10": -6.45, "rev-vdW-DF2": -5.68, "RPBE": -2.81}, {"member": "bare Pt(111)", "note": "Its own record lists a doubt.", "r²SCAN+rVV10": -4.06, "rev-vdW-DF2": -3.34, "RPBE": -1.11}, {"member": "bare Rh(111)", "note": "Its own record lists a doubt.", "r²SCAN+rVV10": -4.33, "rev-vdW-DF2": -3.68, "RPBE": -1.42}, {"member": "bare Ta(110)", "note": "Its own record lists a doubt.", "r²SCAN+rVV10": -9.98, "rev-vdW-DF2": -8.3, "RPBE": -5.38}, {"member": "bare W(110)", "note": "Its own record lists a doubt.", "r²SCAN+rVV10": -5.99, "rev-vdW-DF2": -5.12, "RPBE": -2.56}], "agreement": {"margin": 0.03, "all methods but RPBE": {"on_each_member's_sign": {"agree": 8, "disagree": 0}, "on_each_pair's_order": {"agree": 28, "disagree": 0}}, "all methods": {"on_each_member's_sign": {"agree": 6, "disagree": 2}, "on_each_pair's_order": {"agree": 26, "disagree": 1, "too_close_to_tell": 1}}, "rev-vdW-DF2 against r²SCAN+rVV10": {"on_each_member's_sign": {"agree": 8, "disagree": 0}, "on_each_pair's_order": {"agree": 28, "disagree": 0}, "mean_difference": 0.754, "mean_absolute_difference_as_percent_of_the_mean_size": 16.2, "mean_absolute_difference_in_changes_between_members_as_percent_of_their_mean_size": 14.0}, "RPBE against r²SCAN+rVV10": {"on_each_member's_sign": {"agree": 6, "disagree": 2}, "on_each_pair's_order": {"agree": 26, "disagree": 1, "too_close_to_tell": 1}, "mean_difference": 3.02, "mean_absolute_difference_as_percent_of_the_mean_size": 64.8, "mean_absolute_difference_in_changes_between_members_as_percent_of_their_mean_size": 32.5}}}]}